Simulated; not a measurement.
{"formula": "CuTiPS5", "space_group": "P-1", "property": "Bader charges", "method": {"name": "r²SCAN+rVV10, with Bader's analysis of the density", "program": "our DFT code", "known_error": "In our tests on over 100 crystals, our DFT code's and VASP's mean charges of an element differed by 0.01 e in the median, and by about 0.3 e at most, in perchlorates, where our DFT code's match a calculation with all the electrons."}, "notes": ["Sites are numbered by element in the order of the structure's list, and are given only where an element's atoms differ by 0.05 e or more.", "A Bader charge is not an oxidation state: in a salt it's usually smaller, and in an alloy it also counts how the atoms share the space.", "Our own script averages the atoms' charges, and gives any maximum of the density on a bond between two like atoms of a non-metal or metalloid to those atoms.", "The remaining notes are on the crystal's structure and ground state.", "r²SCAN+rVV10 puts Cu's and Ag's filled d levels too high, so such a compound's gap is typically 0.6 to 1.1 eV too narrow, and can close."], "structure": {"cell": {"a": 6.962, "b": 6.861, "c": 14.636, "alpha": 78.11, "beta": 89.94, "gamma": 76.73}, "sites": [["Cu", "2i", 0.0364, 0.3402, 0.3684], ["Cu", "2i", 0.4458, 0.7389, 0.8579], ["Ti", "2i", 0.2268, 0.4994, 0.4999], ["Ti", "2i", 0.2714, 0.5018, 0], ["P", "2i", 0.0648, 0.2145, 0.1527], ["P", "2i", 0.4638, 0.656, 0.6451], ["S", "2i", 0.0073, 0.4676, 0.884], ["S", "2i", 0.0594, 0.2358, 0.5265], ["S", "2i", 0.0939, 0.0833, 0.2867], ["S", "2i", 0.1505, 0.8641, 0.9231], ["S", "2i", 0.2581, 0.5463, 0.33], ["S", "2i", 0.2782, 0.4518, 0.6703], ["S", "2i", 0.3152, 0.1398, 0.0753], ["S", "2i", 0.4121, 0.8914, 0.706], ["S", "2i", 0.4399, 0.7582, 0.5017], ["S", "2i", 0.4767, 0.6053, 0.0976]], "relaxed_in": "r²SCAN+rVV10", "starting_structure": "a calculated one from the Open Quantum Materials Database"}, "values": {"mean_charges_e": {"Cu": 0.53, "Ti": 1.81, "P": 1.6, "S": -0.79}, "charges_of_unlike_sites_e": {"P1": 1.57, "P2": 1.63, "S1": -0.81, "S2": -0.86, "S3": -0.8, "S4": -0.72, "S5": -0.72, "S6": -0.72, "S7": -0.72, "S8": -0.83, "S9": -0.83, "S10": -0.86}, "mean_basin_volumes_Å3": {"Cu": 13.0, "Ti": 8.8, "P": 10.1, "S": 26.6}}, "ground_state": {"method": "r²SCAN+rVV10", "program": "our DFT code", "energy_above_hull_meV_per_atom": 0, "magnetic_order": "none"}, "run_times": {"this_property": ["Our DFT code, r²SCAN+rVV10 single point with Bader charges (32 atoms, 72 k-points): 70 s on 16 vCPUs (AMD EPYC)."]}}